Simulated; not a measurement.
{"formula": "K2Y2TeS6", "space_group": "C2/m", "property": "electric field gradients and quadrupole couplings", "method": {"name": "r²SCAN+rVV10", "program": "dft", "known_error": "In our tests on 74 crystals, 83 quadrupole couplings of various elements lay typically 10% from the measured ones, and within 25% four times in five, though small ones can be far off."}, "notes": ["The gradients are for atoms at rest. Vzz is the tensor's principal value of largest size. A coupling is the size of eQVzz/h, for the isotope's tabulated quadrupole moment Q (Stone, IAEA, INDC(NDS)-0833, 2021). A site's number counts its element's sites in the structure's order.", "Spin–orbit coupling is left out, which can move the gradients at and beside Te. In our tests it moved some heavy elements' by next to nothing, and Bi's in Bi₂Se₃ by over half.", "The remaining notes are on the crystal's structure and ground state.", "The gap in r²SCAN+rVV10 is typically 20 to 30% too narrow, by our tests.", "With spin–orbit coupling a gap in r²SCAN+rVV10 is usually too narrow, so it needn't be nearer the real one than the gap without."], "values": {"sites": {"K": {"Vzz_1e21_V_per_m2": -1.78, "asymmetry": 0.04, "Vzz_axis": "at 37° to its shortest bond (to S)", "isotope": "39K", "quadrupole_coupling_size_MHz": 2.59, "highest_NQR_line_MHz": 1.3}, "Y": {"Vzz_1e21_V_per_m2": 2.67, "asymmetry": 0.11}, "Te": {"Vzz_1e21_V_per_m2": -5.31, "asymmetry": 0.45}, "S1": {"Vzz_1e21_V_per_m2": 10.5, "asymmetry": 0.01, "isotope": "33S", "quadrupole_coupling_size_MHz": 17.7, "highest_NQR_line_MHz": 8.84}, "S2": {"Vzz_1e21_V_per_m2": 10.8, "asymmetry": 0.06, "isotope": "33S", "quadrupole_coupling_size_MHz": 18.0, "highest_NQR_line_MHz": 9.03}}}, "structure": {"cell": {"a": 6.867, "b": 11.824, "c": 7.754, "beta": 107.17}, "sites": [["K", "4g", 0, 0.168, 0], ["Y", "4h", 0, 0.3337, 0.5], ["Te", "2c", 0, 0, 0.5], ["S", "4i", 0.257, 0, 0.3002], ["S", "8j", 0.2293, 0.1629, 0.6995]], "relaxed_in": "r²SCAN+rVV10", "starting_structure": "a calculated one from the Alexandria database"}, "ground_state": {"method": "r²SCAN+rVV10", "program": "dft", "energy_above_hull_meV_per_atom": 29, "magnetic_order": "none"}, "run_times": {"this_property": ["r²SCAN+rVV10 single point with electric field gradients (11 atoms, 160 k-points): 12 s on 16 vCPUs (Intel Xeon)."]}}